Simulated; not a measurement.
{"formula": "ZnAlCr4S8", "space_group": "F-43m", "property": "lattice thermal conductivity", "of": {"temperature_K": 300}, "method": {"name": "the phonons' Boltzmann equation with three-phonon, four-phonon and isotope scattering but none by electrons or spins, and wave-like tunnelling between branches, on forces from r²SCAN", "program": "The DFT code, phono3py 4.13 and FourPhonon 1.3, with our own scripts for the force constants", "known_error": "In our test on six metals, against the lattice's part in published calculations that have the electrons' scattering, three came within 15% and three were about 2 to 4 times too high, and four carbides and nitrides that we checked for their high values were 4 to 9 times too high."}, "notes": ["The conductivity is a mean over directions, for the perfect lattice as it is at 0 K, whether or not that survives to this temperature.", "The force constants were fitted to the forces in 56 randomly displaced supercells, without the long-range forces of Born charges, which need a gap.", "The forces are those of the ferromagnetic state that was calculated, at 0 K. Heat that the spins carry is left out, and so is their scattering of phonons. That scattering would lower the lattice's part, above all where the spins are disordered.", "In r²SCAN the crystal has no gap, or one of under 0.1 eV. Heat that electrons carry, which is most of a good metal's, is left out, and so is their scattering of phonons. In our test, InAs, InSb and black phosphorus, whose calculated gaps are under 0.1 eV, came within 13% of their measured conductivities. Cu, TiC and θ-TaN came within 15% of the lattice's part in published calculations that have that scattering, but W was 4 times as high. Al was about 2 to 3.5 times as high as published even without it. TiN, HfN, TaC and NbC, which were checked for their high values, were 4 to 9 times as high as published lattice parts.", "The strongest bonds set the cubic forces' share, which says little of a loosely held atom.", "The carriers' medians are weighted by the heat that each mode carries, and that of the free path needn't be the product of the other two. These medians follow whichever modes still carry the heat, so more scattering can raise them.", "Branches are counted from the lowest at each wavevector.", "The phonons' mesh has 729 wavevectors, and a listed mode's share of the heat is that of all its equivalent wavevectors together. The modes nearest Γ also stand for the longer waves that the mesh misses, so their shares, and those of the lowest frequencies, depend on the mesh.", "Tunnelling between branches is in the conductivity, and is left out of the shares of the heat and of the medians.", "The crystal is taken as perfectly ordered, and any mixing of its elements on one kind of site, as in a solid solution, would usually lower the conductivity, and greatly if their masses differ widely.", "An element's sites are numbered in the order in which the structure lists them.", "The heat capacity and the diffusivity too are the vibrations' alone.", "The supercells' electrons are smeared by 0.2 eV, which weakens any anomaly that comes from the Fermi surface.", "Wavevectors q are in the reciprocal axes of the conventional cell.", "The remaining notes are on the crystal's structure and ground state.", "Without a U, r²SCAN can turn an insulating sulfide or selenide with moments into a metal, as r²SCAN did GaV₄S₈ in our tests, though most such metals had no gap in HSE06 either.", "r²SCAN can give a metal moments that are too large, or that the real one lacks, and can choose the wrong order."], "caution": "Some of these results are doubtful; see the notes after them.", "values": {"conductivity_W_per_m_K": 13, "isotopically_pure_conductivity_W_per_m_K": 13, "conductivity_in_100_nm_grains_W_per_m_K": 5.7, "frequency_below_which_heat_is_carried_in_100_nm_grains_cm-1": {"50%": 79, "90%": 207}, "percent_of_heat_by_the_lowest_three_branches_in_100_nm_grains": 72, "lattice_thermal_diffusivity_mm2_per_s": 6.4, "isochoric_heat_capacity_MJ_per_m3_K": 2.03, "heat_carriers": {"median_free_path_nm": 150, "median_speed_km_per_s": 3.4, "median_lifetime_ps": 38, "percent_of_heat_capacity_that_carries_half_the_heat": 0.56}, "frequency_below_which_heat_is_carried_cm-1": {"50%": 56, "90%": 147}, "percent_of_heat_by_frequency_cm-1": {"0 to 40": 22, "40 to 60": 30, "60 to 80": 21, "80 to 100": 11, "100 to 120": 3, "120 to 140": 1, "140 to 160": 2, "160 to 180": 2, "180 to 200": 2, "over 200": 5}, "percent_of_heat_by_branch": {"1": 24, "2": 36, "3": 27, "4": 1, "5": 1, "6": 0, "7 to 42": 11}, "modes_that_carry_the_most_heat": [{"branch": 3, "at": "q = (1/9, 1/9, 1/9)", "equivalent_wavevectors": 8, "frequency_cm-1": 42, "speed_km_per_s": 6.5, "lifetime_ps": 100, "percent_of_heat": 10.9}, {"branch": 2, "at": "q = (2/9, 2/9, 0)", "equivalent_wavevectors": 12, "frequency_cm-1": 39, "speed_km_per_s": 3.7, "lifetime_ps": 130, "percent_of_heat": 5.2}, {"branch": 2, "at": "q = (1/3, 1/9, 1/9)", "equivalent_wavevectors": 24, "frequency_cm-1": 44, "speed_km_per_s": 3.4, "lifetime_ps": 76, "percent_of_heat": 4.8}, {"branch": 1, "at": "q = (1/9, 1/9, 1/9)", "equivalent_wavevectors": 8, "frequency_cm-1": 21, "speed_km_per_s": 3.2, "lifetime_ps": 160, "percent_of_heat": 4.2}, {"branch": 2, "at": "q = (1/9, 1/9, 1/9)", "equivalent_wavevectors": 8, "frequency_cm-1": 21, "speed_km_per_s": 3.2, "lifetime_ps": 160, "percent_of_heat": 4.2}, {"branch": 2, "at": "q = (2/9, 0, 0)", "equivalent_wavevectors": 6, "frequency_cm-1": 28, "speed_km_per_s": 3.7, "lifetime_ps": 160, "percent_of_heat": 3.9}, {"branch": 1, "at": "q = (2/9, 0, 0)", "equivalent_wavevectors": 6, "frequency_cm-1": 28, "speed_km_per_s": 3.7, "lifetime_ps": 160, "percent_of_heat": 3.9}, {"branch": 3, "at": "q = (1/3, 1/9, 1/9)", "equivalent_wavevectors": 24, "frequency_cm-1": 75, "speed_km_per_s": 5.8, "lifetime_ps": 20, "percent_of_heat": 3.6}], "heat_capacity_weighted_anharmonic_linewidth_percent_of_frequency": 0.73, "cubic_forces_at_classical_thermal_displacements_percent_of_harmonic": 18, "four_phonon_percent_of_heat_carrying_phonons_scattering": 4, "tunnelling_percent_of_conductivity": 2}, "structure": {"cell": {"a": 10.011}, "sites": [["Zn", "4a", 0, 0, 0], ["Al", "4c", 0.25, 0.25, 0.25], ["Cr", "16e", 0.6266, 0.6266, 0.6266], ["S", "16e", 0.3819, 0.3819, 0.3819], ["S", "16e", 0.8659, 0.8659, 0.8659]], "relaxed_in": "r²SCAN", "starting_structure": "a guess, made by putting other elements into another crystal's structure, and relaxing or resizing it with learned potentials"}, "ground_state": {"method": "r²SCAN", "program": "dft", "energy_above_hull_meV_per_atom": 20, "magnetic_order": "ferromagnetic"}, "notes_on_the_results": {"notes": ["Its phonons live so long that scattering by electrons, which is left out, may well dominate. So the conductivity may be several times too high, and fall too fast with temperature.", "The conductivity would be 4% higher without four-phonon scattering, and 1% lower in the relaxation-time approximation.", "Our own correction for the longest sound waves, which phono3py's mesh samples poorly, gives 15% of the conductivity.", "The grains' walls are taken to scatter every phonon. The conductivity in grains includes 0.21 W/(m K) of tunnelling, which was calculated again with the walls' scattering added to the modes' widths.", "By the fitted force constants, the lowest optical mode at Γ is 121 cm⁻¹, with 60% of its kinetic energy on Zn, 22% on S (11% on S2 and 11% on S1) and 18% on Cr; and the lowest mode of the waves that double the cell, at L, is 77 cm⁻¹, moving the atoms mostly across the wavevector, with 42% of its kinetic energy on S (26% on S2 and 16% on S1), 39% on Cr and 18% on Zn. A mode can be low because its atoms are heavy, so these shares needn't show which atom is held most loosely.", "A separate calculation of its harmonic spectrum, by frozen waves, found no imaginary mode at its own wavevectors.", "The remaining notes are on the crystal's structure and ground state.", "The ground state's Fermi level lies about 0.8 eV above a gap of about 0.9 eV, with 1 electron between them for every 14 atoms."]}, "run_times": {"this_property": ["Drawing of randomly displaced supercells: 1 s on 4 vCPUs (AMD EPYC).", "r²SCAN single point, 60 runs (spin-polarised): from 27 s (42 atoms, 24 k-points) to 3.0 min (70 atoms, 50 k-points) on 16 vCPUs (AMD EPYC), summing to 53 min.", "phono3py and FourPhonon, phonon Boltzmann transport with three-phonon scattering and randomly sampled four-phonon processes, after a fit of force constants to given forces (14 atoms, 729 three-phonon q-points): 84 s on 16 vCPUs (Intel Xeon).", "Together these used 15 vCPU-hours."]}}